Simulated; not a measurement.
{"formula": "Hf3Cu2Ga4", "space_group": "Cm", "property": "electric field gradients and quadrupole couplings", "method": {"name": "r²SCAN", "program": "dft", "known_error": "In our tests on 74 crystals, 83 quadrupole couplings of various elements lay typically 10% from the measured ones, and within 25% four times in five, though small ones can be far off."}, "notes": ["The gradients are for atoms at rest. Vzz is the tensor's principal value of largest size. A coupling is the size of eQVzz/h, for the isotope's tabulated quadrupole moment Q (Stone, IAEA, INDC(NDS)-0833, 2021). A site's number counts its element's sites in the structure's order.", "Spin–orbit coupling is left out, which can move the gradients at and beside Hf. In our tests it moved some heavy elements' by next to nothing, and Bi's in Bi₂Se₃ by over half."], "caution": "Some of these results are doubtful; see the notes after them.", "values": {"sites": {"Hf1": {"Vzz_1e21_V_per_m2": -15.8, "asymmetry": 0.03, "isotope": "177Hf", "quadrupole_coupling_size_MHz": 1287, "highest_NQR_line_MHz": 276}, "Hf2": {"Vzz_1e21_V_per_m2": -17.1, "asymmetry": 0.05, "isotope": "177Hf", "quadrupole_coupling_size_MHz": 1391, "highest_NQR_line_MHz": 298}, "Hf3": {"Vzz_1e21_V_per_m2": -18.1, "asymmetry": 0.4, "isotope": "177Hf", "quadrupole_coupling_size_MHz": 1479, "highest_NQR_line_MHz": 312}, "Hf4": {"Vzz_1e21_V_per_m2": -17.8, "asymmetry": 0.08, "isotope": "177Hf", "quadrupole_coupling_size_MHz": 1453, "highest_NQR_line_MHz": 311}, "Hf5": {"Vzz_1e21_V_per_m2": -17.5, "asymmetry": 0.28, "isotope": "177Hf", "quadrupole_coupling_size_MHz": 1426, "highest_NQR_line_MHz": 303}, "Hf6": {"Vzz_1e21_V_per_m2": -16.8, "asymmetry": 0.08, "isotope": "177Hf", "quadrupole_coupling_size_MHz": 1371, "highest_NQR_line_MHz": 294}, "Cu1": {"Vzz_1e21_V_per_m2": 1.76, "asymmetry": 0.14, "Vzz_axis": "along a", "isotope": "63Cu", "quadrupole_coupling_size_MHz": 9.35, "highest_NQR_line_MHz": 4.69}, "Cu2": {"Vzz_1e21_V_per_m2": 1.72, "asymmetry": 0.3, "Vzz_axis": "along a", "isotope": "63Cu", "quadrupole_coupling_size_MHz": 9.15, "highest_NQR_line_MHz": 4.64}, "Cu3": {"Vzz_1e21_V_per_m2": 1.49, "asymmetry": 0.72, "Vzz_axis": "at 82° to its shortest bond (to Ga)", "isotope": "63Cu", "quadrupole_coupling_size_MHz": 7.93, "highest_NQR_line_MHz": 4.29}, "Cu4": {"Vzz_1e21_V_per_m2": 1.62, "asymmetry": 0.39, "Vzz_axis": "towards a neighbouring Ga", "isotope": "63Cu", "quadrupole_coupling_size_MHz": 8.63, "highest_NQR_line_MHz": 4.43}, "Ga1": {"Vzz_1e21_V_per_m2": 3.39, "asymmetry": 0.63, "isotope": "69Ga", "quadrupole_coupling_size_MHz": 14.0, "highest_NQR_line_MHz": 7.47}, "Ga2": {"Vzz_1e21_V_per_m2": -3.65, "asymmetry": 1.0, "isotope": "69Ga", "quadrupole_coupling_size_MHz": 15.1, "highest_NQR_line_MHz": 8.7}, "Ga3": {"Vzz_1e21_V_per_m2": 6.6, "asymmetry": 0.41, "isotope": "69Ga", "quadrupole_coupling_size_MHz": 27.3, "highest_NQR_line_MHz": 14.0}, "Ga4": {"Vzz_1e21_V_per_m2": -3.96, "asymmetry": 0.99, "isotope": "69Ga", "quadrupole_coupling_size_MHz": 16.4, "highest_NQR_line_MHz": 9.42}, "Ga5": {"Vzz_1e21_V_per_m2": 6.89, "asymmetry": 0.59, "isotope": "69Ga", "quadrupole_coupling_size_MHz": 28.5, "highest_NQR_line_MHz": 15.0}, "Ga6": {"Vzz_1e21_V_per_m2": 3.61, "asymmetry": 0.55, "isotope": "69Ga", "quadrupole_coupling_size_MHz": 14.9, "highest_NQR_line_MHz": 7.84}, "Ga7": {"Vzz_1e21_V_per_m2": 5.35, "asymmetry": 0.35, "isotope": "69Ga", "quadrupole_coupling_size_MHz": 22.1, "highest_NQR_line_MHz": 11.3}, "Ga8": {"Vzz_1e21_V_per_m2": 7.18, "asymmetry": 0.72, "isotope": "69Ga", "quadrupole_coupling_size_MHz": 29.7, "highest_NQR_line_MHz": 16.1}}}, "structure": {"cell": {"a": 9.78, "b": 4.093, "c": 14.855, "beta": 101.17}, "sites": [["Hf", "2a", 0, 0, 0], ["Hf", "2a", 0.109, 0, 0.8101], ["Hf", "2a", 0.3314, 0, 0.6704], ["Hf", "2a", 0.4444, 0, 0.4743], ["Hf", "2a", 0.666, 0, 0.3368], ["Hf", "2a", 0.7772, 0, 0.1399], ["Cu", "2a", 0.0212, 0, 0.6096], ["Cu", "2a", 0.3533, 0, 0.2741], ["Cu", "2a", 0.4317, 0, 0.8677], ["Cu", "2a", 0.6781, 0, 0.9414], ["Ga", "2a", 0.1125, 0, 0.1978], ["Ga", "2a", 0.1501, 0, 0.4724], ["Ga", "2a", 0.2891, 0, 0.9972], ["Ga", "2a", 0.4816, 0, 0.1372], ["Ga", "2a", 0.6201, 0, 0.6731], ["Ga", "2a", 0.7799, 0, 0.5339], ["Ga", "2a", 0.8208, 0, 0.809], ["Ga", "2a", 0.9533, 0, 0.3351]], "relaxed_in": "r²SCAN", "starting_structure": "a calculated one from the Materials Project"}, "ground_state": {"method": "r²SCAN", "program": "dft", "energy_above_hull_meV_per_atom": 19, "magnetic_order": "none"}, "notes_on_the_results": {"notes": ["By Löwdin's projections, Cu1's d orbitals hold 9.65 electrons, and dxy + dx²−y² − (dxz + dyz)/2 − dz² is −0.02, with z along the axis of Vzz; Cu2's d orbitals hold 9.65 electrons, and dxy + dx²−y² − (dxz + dyz)/2 − dz² is −0.02, with z along the axis of Vzz; Cu4's d orbitals hold 9.64 electrons, and dxy + dx²−y² − (dxz + dyz)/2 − dz² is −0.04, with z along the axis of Vzz. These counts move charge from anions to cations, so they compare only between sites with like neighbours, and to about 0.03 electron. A positive imbalance makes Vzz more positive, but uneven p orbitals, which aren't counted, often outweigh it.", "At Hf1, Hf2, Hf3, Hf4, Hf5, Hf6, Ga1, Ga2, Ga3, Ga4, Ga5, Ga6, Ga7 and Ga8, a coarser mesh of k-points may change the gradient by up to a quarter, or by 0.04 × 10²¹ V/m² where it is small.", "Where the asymmetry is near 1, Vzz's sign and axis say little."]}, "run_times": {"this_property": ["r²SCAN single point with electric field gradients, 2 runs (18 atoms): 2.4 min (400 k-points) and 4.0 min (768 k-points) on 16 vCPUs (Intel Xeon).", "r²SCAN single point (18 atoms, 400 k-points): 3.1 min on 16 vCPUs (Intel Xeon).", "Together these used 2.5 vCPU-hours."]}}